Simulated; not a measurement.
{"series": "HBr splitting across In–O in amorphous films", "what_changes": "the film", "about": "These values are gathered from the members' own records, and the series may have further members that aren't given here. A pair of members is compared in the methods that have both. The methods disagree on it if two put it in opposite orders, each by more than any stated margin, and it's otherwise too close to tell if one is within that margin. Signs are counted likewise. A percentage is null where the mean size is within the margin. Agreement between methods doesn't show that they're right.", "quantities": [{"quantity": "the lowest energy of reaction, in eV", "methods_and_checks": ["Plane-wave PAW DFT in VASP 6.6.1, at Γ, in periodic amorphous cells with no surface, which a learned potential quenched or annealed and DFT relaxed. The learned potential PET-MAD searched the bonds, and r²SCAN+rVV10 repeated a few. The other methods are single points at its structures. A molecule H–Y splits across a bond M–X, to give M–Y and X–H. It reacts, with no second one to help it, and energies have no zero-point term. A top is a path's highest saddle, and its barrier counts from the lowest minimum found before it, inside the film. A lowest value is among the few bonds that DFT repeated, and a typical one is a mean over about three near the potential's median. Energies over the free gas include the strain of making room in a cell of fixed volume, which a surface would spare, and which can outweigh the bonds' own energies in a dense film or for a large molecule. At a metal, Y usually ends among several cations, of which M is only one and needn't be the nearest, so a film's different bonds can give much the same products. In a silicate X may have no second Si, so that the reaction there cuts no bridge between two Si. These reactions missed our thin check against measurements: the lowest energies of reaction were about 1.1 eV (530%) too low, the measured ones lay between our lowest and typical ones, and one of three orders was wrong. In small molecules all four functionals put such tops about 0.2 eV (15%) under CCSD(T)'s, so their agreement doesn't bound the error. A typical value is also unsure by about 0.2 eV (11 to 27%), from the choice of bonds. In films with a metal, a harder search moved values by up to 0.4 eV (about half their size), and a large molecule's typical ones by far more."], "members": [{"member": "amorphous InGaZnO₄", "note": "With the gas taken from the path's start, the film relaxes to a form 0.38 eV over its first, so energies over the bare film may be too high by as much.", "r²SCAN": 0.07, "rev-vdW-DF2": 0.08, "PBE0-D3(BJ)": -0.5}, {"member": "amorphous In₂O₃", "note": "M and X stay bonded.", "r²SCAN": 0.07, "rev-vdW-DF2": 0.12, "PBE0-D3(BJ)": -0.68}]}, {"quantity": "a typical energy of reaction, in eV", "methods_and_checks": ["Plane-wave PAW DFT in VASP 6.6.1, at Γ, in periodic amorphous cells with no surface, which a learned potential quenched or annealed and DFT relaxed. The learned potential PET-MAD searched the bonds, and r²SCAN+rVV10 repeated a few. The other methods are single points at its structures. A molecule H–Y splits across a bond M–X, to give M–Y and X–H. It reacts, with no second one to help it, and energies have no zero-point term. A top is a path's highest saddle, and its barrier counts from the lowest minimum found before it, inside the film. A lowest value is among the few bonds that DFT repeated, and a typical one is a mean over about three near the potential's median. Energies over the free gas include the strain of making room in a cell of fixed volume, which a surface would spare, and which can outweigh the bonds' own energies in a dense film or for a large molecule. At a metal, Y usually ends among several cations, of which M is only one and needn't be the nearest, so a film's different bonds can give much the same products. In a silicate X may have no second Si, so that the reaction there cuts no bridge between two Si. These reactions missed our thin check against measurements: the lowest energies of reaction were about 1.1 eV (530%) too low, the measured ones lay between our lowest and typical ones, and one of three orders was wrong. In small molecules all four functionals put such tops about 0.2 eV (15%) under CCSD(T)'s, so their agreement doesn't bound the error. A typical value is also unsure by about 0.2 eV (11 to 27%), from the choice of bonds. In films with a metal, a harder search moved values by up to 0.4 eV (about half their size), and a large molecule's typical ones by far more."], "members": [{"member": "amorphous InGaZnO₄", "note": "It's over 3 bonds. M and X stay bonded at 2 of them.", "r²SCAN+rVV10": 1.56, "r²SCAN": 2.03, "rev-vdW-DF2": 1.85, "PBE0-D3(BJ)": 1.46}, {"member": "amorphous In₂O₃", "note": "It's over 3 bonds. The potential found a path of this reaction's own at only 14 of 24 random bonds. M and X stay bonded at 1 of them. A doubt at one of them: It isn't known whether the film goes back to what it was once the gas is taken away. A doubt at one of them: In the products, the gap nearly closes, so a single determinant may be unreliable.", "r²SCAN+rVV10": 1.37, "r²SCAN": 1.81, "rev-vdW-DF2": 1.84, "PBE0-D3(BJ)": 0.92}], "agreement": {"margin": 0.1, "all methods": {"on_each_member's_sign": {"agree": 2, "disagree": 0}, "on_each_pair's_order": {"agree": 0, "disagree": 0, "too_close_to_tell": 1}}, "r²SCAN against r²SCAN+rVV10": {"on_each_member's_sign": {"agree": 2, "disagree": 0}, "on_each_pair's_order": {"agree": 1, "disagree": 0}, "mean_difference": 0.455, "mean_absolute_difference_as_percent_of_the_mean_size": 31.1, "mean_absolute_difference_in_changes_between_members_as_percent_of_their_mean_size": 15.8}, "rev-vdW-DF2 against r²SCAN+rVV10": {"on_each_member's_sign": {"agree": 2, "disagree": 0}, "on_each_pair's_order": {"agree": 0, "disagree": 0, "too_close_to_tell": 1}, "mean_difference": 0.38, "mean_absolute_difference_as_percent_of_the_mean_size": 25.9, "mean_absolute_difference_in_changes_between_members_as_percent_of_their_mean_size": 94.7}, "PBE0-D3(BJ) against r²SCAN+rVV10": {"on_each_member's_sign": {"agree": 2, "disagree": 0}, "on_each_pair's_order": {"agree": 1, "disagree": 0}, "mean_difference": -0.275, "mean_absolute_difference_as_percent_of_the_mean_size": 18.8, "mean_absolute_difference_in_changes_between_members_as_percent_of_their_mean_size": 184.2}}}]}